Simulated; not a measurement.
{"formula": "CuPtAsO6", "space_group": "C2/c", "property": "plasma frequency and Fermi velocity", "method": {"name": "r²SCAN+U (U = 3 eV on Cu)", "program": "The DFT code and BoltzTraP2 26.3.1", "known_error": "In our tests on 28 metals, its plasma frequencies missed the measured ones by 13% in the median and were mostly too high, most of all in the magnets Fe and FeSn, at 1.7 and 2.6 times the measured."}, "notes": ["BoltzTraP2 interpolated the bands from 2444 irreducible k-points. The sums over the Fermi surface are at 300 K, without spin–orbit coupling. The plasma frequency is Drude's, unscreened. All electrons are taken to have one mean free path λ, which isn't calculated. Correlations that make electrons heavier are left out.", "These figures depend on the U, and this method can leave a real Mott insulator metallic.", "These are the figures of the magnetic order that is given, and can change much with that order.", "The remaining notes are on the crystal's structure and ground state.", "A non-collinear magnetic order, of which none was calculated, may be lower.", "r²SCAN+U can choose the wrong magnetic order, or give one to a crystal that really has none.", "With a U, an order of the d orbitals can distort a crystal far more than it really does."], "caution": "Some of these results are doubtful; see the notes after them.", "values": {"plasma_frequency_eV": 1.17, "rms_fermi_velocity_1e5_m_per_s": 1.39, "resistivity_times_mean_free_path_1e-16_ohm_m2": 53.9, "lowest_plasma_frequency_eV": 1.01, "highest_plasma_frequency_eV": 1.36, "resistivity_times_mean_free_path_along_best_axis_1e-16_ohm_m2": 42.9, "resistivity_times_mean_free_path_along_worst_axis_1e-16_ohm_m2": 66.4, "spin_polarisation_of_current_percent": -100}, "structure": {"cell": {"a": 4.908, "b": 8.781, "c": 8.705, "beta": 92.13}, "sites": [["Cu", "4a", 0, 0, 0], ["Pt", "4e", 0, 0.3133, 0.25], ["As", "4e", 0, 0.6425, 0.25], ["O", "8f", 0.1535, 0.4907, 0.3674], ["O", "8f", 0.1657, 0.2045, 0.8635], ["O", "8f", 0.1934, 0.1519, 0.3685]], "relaxed_in": "r²SCAN+U (U = 3 eV on Cu)", "starting_structure": "a calculated one from the Alexandria database"}, "ground_state": {"method": "r²SCAN+U", "program": "dft", "energy_above_hull_meV_per_atom": 72, "magnetic_order": "ferromagnetic"}, "notes_on_the_results": {"notes": ["The plasma frequency is 1.36 eV at 10° from [101], 1.10 at 21° from [10−1] and 1.01 along b, with a root mean square of 1.17.", "The resistivity times λ is 42.9 × 10⁻¹⁶ Ω m² at 2° from [101], 57.8 at 29° from a and 66.4 along b, with a harmonic mean of 53.9.", "The mean plasma frequency is 0.03 eV for the majority spin and 1.17 eV for the minority spin, which add in squares. In these sums the two spins have 0.00 and 0.28 states per eV and atom. With one relaxation time, the current's spin polarisation is 100%, in favour of the minority spin.", "In this method it has few carriers, whose number rests on a slight overlap of the bands, so these figures are only rough.", "The remaining notes are on the crystal's structure and ground state.", "The crystal's relaxation began in space group P-31c with 18 atoms in the primitive cell, and didn't keep that symmetry.", "The crystal comes out as a metal with its U, which suits insulators: a U favours moments, and an order of charges or orbitals that would open a gap can be missed.", "Spin–orbit coupling takes the ground state's density of states at the Fermi level from 0.29 to 0.38 per eV per atom."]}, "run_times": {"this_property": ["r²SCAN+U single point with band energies, 12 runs (18 atoms, 480 k-points, spin-polarised): from 39 s (bands at 130 k-points) to 92 s (bands at 320 k-points) on 16 vCPUs, summing to 14 min.", "BoltzTraP2, band interpolation and Boltzmann transport, 4 runs (18 atoms): from 3 s (9 bands, 130 irreducible k-points) to 22 s (10 bands, 2,444 irreducible k-points) on 4 vCPUs (AMD EPYC), summing to 33 s.", "Together these used 3.8 vCPU-hours."]}}